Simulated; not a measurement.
{"formula": "Fe3Co4Ge", "space_group": "P4/mmm", "property": "relaxed structure and formation energy", "method": {"name": "r²SCAN", "program": "dft", "known_error": "On magnetic metals in our tests, it missed measured formation enthalpies by 0.08 eV per atom and volumes by 2% on average. Its competing phases and elements may have used one too. Put on one zero, their energies agreed within 0.13 meV per atom in nine of ten, but about one magnetic run in fifty ended in another state."}, "notes": ["A learned potential took the relaxation's first steps, and DFT finished it. No distortion of lower symmetry was looked for, except any that an order of spins or orbitals brings, so the crystal may be unstable against one.", "The hull is built from a list of measured and predicted phases of these elements, in the same method. Most of those were relaxed by a learned potential and then loosely by DFT, which in a few left the potential's cell as it was.", "In our tests the cohesive energies of 22 transition metals missed by 0.4 eV per atom on average, and a compound carries its elements' errors in proportion.", "The states at the Fermi level are averaged over about 0.1 eV.", "A label such as Fe1 counts that element's sites, in the structure's order.", "The formation energy is relative to ferromagnetic bcc Fe, ferromagnetic fcc Co (lower in r²SCAN than its usual form) and diamond Ge.", "Our list of phases has no other structure of this formula, so none was compared.", "r²SCAN puts the magnetic metals Cr, Fe and Co too low in energy beside many of their compounds, so one that has been made can seem unstable, most of all where that element is among its competing phases. In our tests, the formation energies of CoSb, Co₂P, Zr₂Co, HfCo₂, FeGe, FeSi and Cr₃Si lay about 0.1 to 0.2 eV per atom above measured ones, but those of Pt's alloys with Cr or Fe (CrPt₃, FePt, FePt₃ and Fe₃Pt) lay about as far below.", "r²SCAN can give a metal moments that are too large, or that the real one lacks, and can choose the wrong order."], "values": {"formation_energy_eV_per_atom": -0.206, "energy_above_hull_meV_per_atom": 6, "cohesive_energy_eV_per_atom": 4.8, "band_gap_eV": 0.0, "states_at_fermi_level_per_eV_per_atom": 0.24, "unenhanced_sommerfeld_coefficient_mJ_per_K2_per_mol_of_atoms": 0.57, "density_g_per_cm3": 8.56, "volume_Å3_per_atom": 11.55, "magnetic_order": "ferromagnetic", "kind_of_order_is_decided_in_this_method": true, "net_moment_μB_per_formula_unit": 15.78, "dimensions_of_bonding": 3, "is_polar": false, "nearest_neighbours_Å": {"Fe–Co": 2.45, "Co–Ge": 2.48}, "neighbours": {"Fe1": "8 Co at 2.45 Å and 6 Fe at 2.85 Å", "Fe2": "8 Co at 2.48 Å, 2 Fe at 2.85 Å and 4 Ge at 2.85 Å", "Fe3": "8 Co at 2.45 Å, 2 Ge at 2.85 Å and 4 Fe at 2.85 Å", "Co": "6 Fe (4 at 2.45 and 2 at 2.48 Å), 2 Ge at 2.48 Å and 6 Co (1 at 2.80, 4 at 2.85 and 1 at 2.89 Å)", "Ge": "8 Co at 2.48 Å and 6 Fe at 2.85 Å"}, "lowest_mixture_of_other_formulas": [{"formula": "FeCo", "space_group": "Pm-3m", "share_of_atoms": 0.5, "formation_energy_eV_per_atom": -0.219, "structure_is_from": "the Materials Project"}, {"formula": "Co2FeGe", "space_group": "Fm-3m", "share_of_atoms": 0.5, "formation_energy_eV_per_atom": -0.205, "structure_is_from": "the Materials Project"}], "energy_above_that_mixture_meV_per_atom": 6}, "structure": {"cell": {"a": 4.029, "c": 5.691}, "sites": [["Fe", "1a", 0, 0, 0], ["Fe", "1b", 0, 0, 0.5], ["Fe", "1c", 0.5, 0.5, 0], ["Co", "4i", 0, 0.5, 0.2458], ["Ge", "1d", 0.5, 0.5, 0.5]], "relaxed_in": "r²SCAN", "before_relaxation": {"source": "a calculated one from the Alexandria database", "space_group": "P4/mmm", "cell": {"a": 4.025, "c": 5.733}, "sites": [["Fe", "1a", 0, 0, 0], ["Fe", "1b", 0, 0, 0.5], ["Fe", "1c", 0.5, 0.5, 0], ["Co", "4i", 0, 0.5, 0.2486], ["Ge", "1d", 0.5, 0.5, 0.5]]}}, "notes_on_the_results": {"notes": ["The relaxed crystal is itself among the listed phases, one from Alexandria."]}, "run_times": {"relaxation_and_ground_state": ["The learned potential PET-OMat, first guess at the structure, which DFT may not use (8 atoms): 9 s on 4 vCPUs (AMD EPYC).", "r²SCAN single point, 19 runs: from 7 s (8 atoms, 96 k-points, spin-polarised) to 2.2 min (16 atoms, 490 k-points, spin-polarised) on 4 vCPUs, summing to 11 min.", "r²SCAN relaxation (8 atoms, 392 k-points, spin-polarised, 7 steps): 5 s on one H100 GPU.", "r²SCAN relaxation, 2 runs (16 atoms, spin-polarised): 2.1 min (200 k-points, 8 steps) and 2.3 min (210 k-points, 7 steps) on 4 vCPUs (Intel Xeon 6975P-C).", "r²SCAN single point, 3 runs (8 atoms, 490 k-points, spin-polarised, light settings): 3.5 to 4.7 min each on 4 vCPUs (Intel Xeon 6975P-C), summing to 13 min.", "r²SCAN single point with band energies (8 atoms, 864 k-points, bands at 205 k-points, spin-polarised): 58 s on 4 vCPUs (Intel Xeon Platinum 8259CL).", "Together these used 2.0 vCPU-hours and 5 s of an H100."]}}